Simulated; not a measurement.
{"formula": "BaIrO3", "space_group": "C2/c", "property": "vacancy", "of": {"defect": "Ba vacancy", "site": ["Ba", "8f", 0.0099, 0.3335, 0.5937], "charge": 0}, "method": {"name": "r²SCAN supercell, relaxed in a fixed cell", "program": "dft", "known_error": "In 25 pure metals the vacancy's energy was 0.3 eV from the measured one on average and up to 1.1 eV off; no alloy or metallic compound was checked, and of magnetic compounds only two oxides, whose O vacancies were 0.3 and 0.9 eV too high."}, "notes": ["It is in a ferromagnetic supercell of 90 atoms that repeats every 9.9 Å.", "In the compound the chemical potential of Ba is at most its element's, and wherever it is lower, the vacancy costs less by as much.", "An element's sites are numbered in the order in which the structure lists them.", "The values leave out spin–orbit coupling.", "The remaining notes are on the crystal's structure and ground state.", "The measured crystal that matches it was made under high pressure, and may be only metastable at normal pressure.", "A real form can lie above another if it is made at high pressure or temperature. DFT can also misrank two forms, as r²SCAN puts rutile above anatase, and hcp Co above bcc.", "Without a U, r²SCAN can turn an insulating oxide or halide with moments into a metal.", "The magnetic orders were compared without spin–orbit coupling, which is strong on Ir, and can change which is lowest.", "r²SCAN can give a metal moments that are too large, or that the real one lacks, and can choose the wrong order."], "caution": "The crystal's structure or ground state is in some doubt; see the notes after the results.", "values": {"formation_energy_with_its_atom_put_in_its_element_eV": 6.46, "the_same_with_no_atom_moved_eV": 7.13, "element_as": "bcc Ba (space group Im-3m)", "change_of_net_moment_muB": 2.0}, "structure": {"cell": {"a": 5.76, "b": 9.903, "c": 14.415, "beta": 91.91}, "sites": [["Ba", "4e", 0, 0.0039, 0.25], ["Ba", "8f", 0.0099, 0.3335, 0.5937], ["Ir", "4a", 0, 0, 0], ["Ir", "8f", 0.0102, 0.335, 0.1546], ["O", "4e", 0, 0.4858, 0.25], ["O", "8f", 0.0465, 0.1551, 0.0872], ["O", "8f", 0.2021, 0.0888, 0.9076], ["O", "8f", 0.2197, 0.4098, 0.4428], ["O", "8f", 0.2765, 0.2367, 0.7425]], "relaxed_in": "r²SCAN", "starting_structure": "a measured one from the Crystallography Open Database"}, "ground_state": {"method": "r²SCAN", "program": "dft", "energy_above_hull_meV_per_atom": 36, "magnetic_order": "ferromagnetic"}, "notes_on_the_results": {"notes": ["Of the sites that DFT relaxed, the cheapest is Ba2.", "Relaxing moves the nearest atoms: 11 O by 0.02 to 0.19 Å outwards.", "A learned potential (PET-OMat) gave DFT its first guesses, and found no other low minimum by pushing the atoms around this vacancy. Also relaxed: Ba1, 0.13 eV higher (its largest move is O's 0.27 Å).", "The remaining notes are on the crystal's structure and ground state.", "The crystal lies 36 meV per atom above another structure of this formula, one from our own calculations in space group Pnma.", "Spin–orbit coupling takes the ground state's density of states at the Fermi level from 0.40 to 0.48 per eV per atom.", "Spin–orbit coupling takes the ground state's largest spin moment from 0.64 to 0.29 μB."]}, "run_times": {"this_property": ["The learned potential PET-OMat, relaxations of a supercell with a vacancy (89 atoms, 2 defect positions): 2.9 min on 16 vCPUs (Intel Xeon).", "r²SCAN relaxation in a fixed cell, 3 runs (18 k-points, spin-polarised): from 5.1 min (89 atoms, 6 steps) to 6.1 min (90 atoms, 5 steps) on 16 vCPUs (AMD EPYC), summing to 17 min.", "r²SCAN single point, 4 runs (spin-polarised): from 23 s (30 atoms, 54 k-points) to 5.5 min (30 atoms, 360 k-points) on 16 vCPUs (AMD EPYC), summing to 12 min.", "r²SCAN single point, 2 runs (89 atoms, 120 k-points, spin-polarised): 5.5 to 8.1 min each on 32 vCPUs (AMD EPYC).", "Together these used 16 vCPU-hours.", "Its runs, timed or not, include those on the perfect crystal, but not any shared ones behind its element's energy."]}}